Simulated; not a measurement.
{"formula": "Rb2SmHoSe4", "space_group": "P2/m", "property": "orbital make-up of the electronic states", "method": {"name": "r²SCAN+rVV10, with Löwdin's projections of the states", "program": "our DFT code", "known_error": "In our tests on 61 crystals, our DFT code and VASP agreed within 0.05 eV on a centre and 1 point on a share nine times in ten, but another choice of orbitals often changes a share by 10 to 60% of itself, and typically moves a centre by 0.1 eV, or by 0.3 for an early metal's d and 0.7 for a metal's p."}, "notes": ["Our DFT code projects the states on free atoms' orbitals, made orthogonal by Löwdin's method, and our own script averages over energy, so counts and shares are approximate.", "A shell's centre is the mean energy of the middle 80% of its filled states, over all its element's atoms, and its marks are the means around their 10% and 90% points. Its count includes its share of the bonds, so a formally empty shell has one too.", "Energies are from the valence-band top, and states are counted down to −17 eV. A shell may have gaps between its marks, so its centre is a mean and needn't be a level. Weight in a distant band can pull a mark far out, and the centre too.", "The shares of the highest filled and the lowest empty state are means over any states that are degenerate with them. Those within 0.3 eV can differ, since a flatter band nearby can outweigh that state.", "The rest of the states lies in shells that aren't named, such as most elements' outer s, or in no orbital, as between the atoms. Most metals' empty p shells aren't projected on, so their neighbours' counts and shares take in part of that weight.", "The d shells of Sm and Ho are wide enough to take in part of the neighbours' states, so their weight in the filled states can be too high.", "These states are calculated without spin–orbit coupling, which would split Rb 4p and Se 4p.", "The remaining notes are on the crystal's structure and ground state.", "Sm and Ho are calculated as trivalent, with their 4f electrons held in the core, so those moments and levels are left out. Their PAW files are pslibrary's, regenerated with an added f projector that was set by agreement with VASP.", "Sm's empty 4f level may really lie below the conduction band, and narrow the gap.", "The gap in r²SCAN+rVV10 is usually too narrow, unless a real 4f level lies inside it."], "structure": {"cell": {"a": 7.316, "b": 4.223, "c": 8.267, "beta": 107.14}, "sites": [["Rb", "1a", 0, 0, 0], ["Rb", "1e", 0.5, 0.5, 0], ["Sm", "1f", 0, 0.5, 0.5], ["Ho", "1g", 0.5, 0, 0.5], ["Se", "2m", 0.2391, 0, 0.7], ["Se", "2n", 0.273, 0.5, 0.3025]], "relaxed_in": "r²SCAN+rVV10", "starting_structure": "a calculated one from the Alexandria database"}, "values": {"filled_shells": {"Rb 4p": {"electrons_per_atom": 6.0, "centre_eV": -10.48, "lower_mark_eV": -11.0, "upper_mark_eV": -10.3}, "Sm 5d": {"electrons_per_atom": 1.8, "centre_eV": null, "lower_mark_eV": null, "upper_mark_eV": -1.1}, "Ho 5d": {"electrons_per_atom": 1.8, "centre_eV": null, "lower_mark_eV": null, "upper_mark_eV": -1.1}, "Se 4p": {"electrons_per_atom": 4.9, "centre_eV": -1.5, "lower_mark_eV": -2.6, "upper_mark_eV": -0.6}}, "shares_within_0.3_eV_of_the_valence_band_top_percent": {"Se 4p": 95, "Sm 5d": 2, "Ho 5d": 1, "the rest": 2}, "shares_within_0.3_eV_of_the_conduction_band_bottom_percent": {"Sm 5d": 43, "Ho 5d": 31, "Se 4p": 8, "the rest": 18}, "shares_of_the_highest_filled_state_percent": {"Se 4p": 99, "the rest": 1}, "shares_of_the_lowest_empty_state_percent": {"Ho 5d": 39, "Sm 5d": 37, "Se 4p": 6, "the rest": 18}}, "ground_state": {"method": "r²SCAN+rVV10", "program": "our DFT code", "energy_above_hull_meV_per_atom": 3, "magnetic_order_without_4f_moments": "none"}, "notes_on_the_results": {"notes": ["Part of Sm 5d lies far down, among the s bands, which pull its lower mark down to −10.2 eV, and can pull its centre too, which comes out at −2.53 eV, so neither is given as a value.", "Part of Ho 5d lies far down, among the s bands, which pull its lower mark down to −10.9 eV, and can pull its centre too, which comes out at −2.65 eV, so neither is given as a value.", "The highest energy at which Rb 4p holds most of the states is −10.03 eV, and the next band begins 6.70 eV above that."]}, "run_times": {"this_property": ["Our DFT code, r²SCAN+rVV10 single point with density of states (8 atoms, 96 k-points, 728-point k-mesh for the density of states): 16 s on 16 vCPUs (AMD EPYC)."]}}